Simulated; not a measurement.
{"formula": "HgCdSe2", "space_group": "P3m1", "property": "band gap", "method": {"name": "HSE06, without phonons or spin–orbit coupling, but for the values that name the coupling", "program": "dft"}, "notes": ["The change that spin–orbit coupling makes to the gap is from HSE06 made self-consistent with it.", "In our tests on 16 gaps under 4 eV, HSE06 with the coupling was 0.2 eV narrower than measured on average, and it can be 1 eV narrower in an ionic crystal."], "structure": {"cell": {"a": 4.332, "c": 7.069}, "sites": [["Hg", "1a", 0, 0, 0], ["Cd", "1b", "1/3", "2/3", 0.4972], ["Se", "1a", 0, 0, 0.3769], ["Se", "1b", "1/3", "2/3", 0.8725]], "relaxed_in": "r²SCAN+rVV10", "starting_structure": "a calculated one from the Open Quantum Materials Database"}, "values": {"band_gap_eV": 0.58, "gap_type": "direct", "valence_top_at": "Γ", "conduction_bottom_at": "Γ", "least_direct_gap_eV": 0.58, "band_gap_with_spin_orbit_eV": 0.46, "least_direct_gap_with_spin_orbit_eV": 0.46}, "ground_state": {"method": "r²SCAN+rVV10", "program": "dft", "energy_above_hull_meV_per_atom": 18, "band_gap_eV": 0.1, "band_gap_with_spin_orbit_eV": 0.0, "magnetic_order": "none"}, "notes_on_the_results": {"on_the_method": {"known_error": "In our tests on 27 semiconductors to which it gave under 1 eV, HSE06 missed the measured gap by 0.2 eV on average."}}, "run_times": {"this_property": ["HSE06 single point (4 atoms, 196 k-points): 8 s on 16 vCPUs (AMD EPYC).", "HSE06 single point with band energies (4 atoms, 196 k-points, bands at 4 k-points): 18 s on 16 vCPUs (AMD EPYC).", "HSE06+SOC single point (4 atoms, 196 k-points): 74 s on 16 vCPUs (AMD EPYC).", "HSE06+SOC single point with band energies (4 atoms, 196 k-points, bands at 4 k-points): 2.5 min on 16 vCPUs (AMD EPYC).", "Together these used 67 vCPU-minutes."]}}